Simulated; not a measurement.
{"material": "amorphous LuPrO₃ on monolayer WS₂", "family": "amorphous insulators on monolayer channels", "design": {"channel": "WS2", "host": "Lu", "guest": "Pr", "share": 0.5, "nitrogen": 0}, "what": "one periodic stack of partly crystallised LuPrO₃ and monolayer WS₂, with two interfaces", "formula": "Lu21Pr21W12H8O67S24", "method": "A stack is periodic, with one perfect trigonal prismatic sheet of 12 formula units between the two faces of a film of the insulator. The film was melted and quenched alone by the learned potential PET-MAD, with every mass set to 25 u, and four hydrogens on each face, which extra anions balance (two H₂O in an oxide). Restraints kept it within 21 Å, the anions apart, and each hydrogen on an anion near its face. That potential, with D3's dispersion, laid the sheet on the film and set the stack's height. Then r²SCAN+rVV10 relaxed its atoms for up to about eight steps at Γ, and r²SCAN at one other k-point lined up the sheet and the film's middle by the potentials at their atoms. The insulator's edges are medians over 6 cells of the glass alone, which PET-MAD quenched and r²SCAN relaxed. They are from PBE0 with 1/ε∞ of exact exchange, in one snapshot of PET-MAD's zero-point and 300 K vibrations. The sheet is cut from the 2H crystal, as r²SCAN+rVV10 relaxes that. Its edges are the free sheet's in HSE06, each moved as spin–orbit coupling moves r²SCAN's. The code is our DFT code, but for the crystal, the spin–orbit shifts and the glass's ε∞, which are VASP's.", "check_against_measurements": {"summary": "This method failed its check, against 20 barriers for holes by photoemission on MoS₂ and WS₂ of one or more layers. A change of insulator was 1.31 eV off (root mean square), where 0.5 was allowed and predicting no change gives 1.28. The values were 1.0 eV off, and the worst, one each of TiO₂ and ZnO, 2.5 eV. Three changes of channel on silica were 0.95 eV off, against 0.57. Six conduction edges by internal photoemission were from 0.4 eV too low to 1.4 eV too high. These figures are from before hydrogen was tethered to the anions in the melt. The channel's gap, which the barrier for electrons subtracts, is unchecked, as are the density, the permittivity and the bonds.", "properties": {}}, "known_limit": "Where our DFT code holds a lanthanide's 4f shell in the core, it uses pslibrary's PAW files with an added f projector. That projector was set by agreement with VASP, so a repeat in VASP isn't wholly independent.", "caveats": ["The barriers rest on the dipoles of the film's faces, which the potential and the assumed amount of hydrogen set, and the standard errors leave that out. The potential feels no long-range field, and nothing keeps a film unpolarised. So a stack's barriers are for the film's middle, between faces whose own can differ by 2 eV. An insulator that is grown on a sheet may meet it quite differently, and its screening of the sheet's gap isn't included.", "A stack has a gap if r²SCAN gives it over 0.3 eV at its one k-point. The others are averaged in, and the mean is unsound if they are the majority.", "The learned potential treated Pr as La. DFT has Pr with its 4f shell in the core, so the edges leave out any 4f levels.", "By our own rule, a cell is partly crystallised if its cations' strongest Bragg peak is over half a perfect crystal's. Glassy ones have 0.15 to 0.4 of it, and some lie between.", "The hybrid's gaps of these glasses can miss those of real films by about 2 eV either way. Silica's is 9.9 eV against a measured 8.9 (Afanas'ev and Stesmans, 2000).", "The quick quench leaves defects in some films, such as molecules of water, or silicon with under four anions."], "this_stack": {"electron_barrier_ev": 3.875, "hole_barrier_ev": -0.665, "r2scan_gap_at_one_k_point_ev": 0.354}, "mean_of_all_stacks": {"electron_barrier_ev": 3.296, "hole_barrier_ev": -0.086, "percent_with_a_gap": 100.0}, "partly_crystallised": true, "strongest_bragg_peak_of_the_cations": 0.688, "closest_pair_across_without_hydrogen": {"atoms": "S–O", "angstrom": 2.67}, "hydrogens_on_no_anion": 0, "oxygens_with_two_or_more_hydrogens": 0, "quench_ps": 14.7, "structure_from_learned_potential": {"lattice_angstrom": [[10.97, 0.0, 0.0], [-5.485, 9.5, 0.0], [0.0, 0.0, 24.194]], "sites_fractional": [["W", 0.1419, 0.6706, 0.0585], ["S", 0.8095, 0.3384, 0.9936], ["S", 0.8083, 0.3387, 0.1232], ["W", 0.3093, 0.0051, 0.0589], ["S", 0.9767, 0.6722, 0.9944], ["S", 0.9751, 0.6706, 0.1234], ["W", 0.1394, 0.168, 0.0607], ["S", 0.8113, 0.8403, 0.993], ["S", 0.8071, 0.8367, 0.1233], ["W", 0.3081, 0.5055, 0.0587], ["S", 0.9766, 0.1713, 0.9951], ["S", 0.974, 0.1713, 0.1246], ["W", 0.476, 0.8381, 0.0584], ["S", 0.1421, 0.504, 0.9938], ["S", 0.1425, 0.5054, 0.1235], ["W", 0.4741, 0.3358, 0.058], ["S", 0.1422, 0.0052, 0.9951], ["S", 0.1424, 0.0026, 0.1249], ["W", 0.6424, 0.6755, 0.0568], ["S", 0.3033, 0.3331, 0.9968], ["S", 0.3092, 0.3387, 0.1229], ["W", 0.8093, 0.0046, 0.059], ["S", 0.4733, 0.671, 0.9931], ["S", 0.4759, 0.6714, 0.1229], ["W", 0.6427, 0.1719, 0.0582], ["S", 0.3088, 0.8382, 0.9941], ["S", 0.3094, 0.8375, 0.1222], ["W", 0.8103, 0.505, 0.0582], ["S", 0.4753, 0.171, 0.9932], ["S", 0.4767, 0.1725, 0.1229], ["W", 0.9753, 0.8378, 0.0592], ["S", 0.6425, 0.5052, 0.9944], ["S", 0.6403, 0.5084, 0.1192], ["W", 0.9756, 0.338, 0.0591], ["S", 0.6431, 0.005, 0.994], ["S", 0.642, 0.0053, 0.1235], ["Pr", 0.3789, 0.6925, 0.64], ["O", 0.7334, 0.6595, 0.5206], ["Lu", 0.6103, 0.5492, 0.7312], ["Lu", 0.1304, 0.752, 0.5629], ["Lu", 0.8342, 0.3139, 0.3572], ["O", 0.422, 0.4459, 0.8954], ["O", 0.2046, 0.0967, 0.6524], ["O", 0.2736, 0.673, 0.5436], ["Pr", 0.746, 0.7481, 0.6097], ["Lu", 0.4657, 0.2347, 0.3677], ["O", 0.3456, 0.0391, 0.7429], ["Lu", 0.1447, 0.6675, 0.3146], ["O", 0.4865, 0.8967, 0.6949], ["O", 0.4254, 0.3485, 0.7151], ["O", 0.9873, 0.4696, 0.7067], ["O", 0.7493, 0.0672, 0.7263], ["O", 0.9028, 0.0357, 0.6116], ["O", 0.6873, 0.3631, 0.5075], ["O", 0.1941, 0.2588, 0.5579], ["Pr", 0.4402, 0.4055, 0.2477], ["O", 0.4067, 0.3843, 0.3386], ["Lu", 0.335, 0.3275, 0.6341], ["O", 0.59, 0.1825, 0.6681], ["Pr", 0.2593, 0.8326, 0.7915], ["O", 0.0509, 0.7788, 0.3428], ["O", 0.5292, 0.7075, 0.4702], ["Pr", 0.6321, 0.2014, 0.2455], ["Pr", 0.7669, 0.8506, 0.452], ["O", 0.5933, 0.6433, 0.2805], ["O", 0.7726, 0.8064, 0.7185], ["Pr", 0.4584, 0.1329, 0.5124], ["O", 0.0101, 0.7241, 0.7577], ["Lu", 0.2849, 0.1963, 0.7738], ["O", 0.2219, 0.9695, 0.5368], ["O", 0.5989, 0.8396, 0.594], ["O", 0.9508, 0.4941, 0.3053], ["O", 0.5254, 0.9372, 0.2702], ["O", 0.2249, 0.8083, 0.2464], ["Pr", 0.4665, 0.5982, 0.3773], ["O", 0.1699, 0.5838, 0.7976], ["O", 0.0116, 0.3254, 0.5013], ["O", 0.7249, 0.6145, 0.4029], ["Lu", 0.9835, 0.6514, 0.6721], ["Pr", 0.8973, 0.8087, 0.8145], ["O", 0.2067, 0.3404, 0.7985], ["Pr", 0.8011, 0.6022, 0.3143], ["Pr", 0.1763, 0.9971, 0.2843], ["Lu", 0.3583, 0.0125, 0.6557], ["Pr", 0.1654, 0.9239, 0.4301], ["O", 0.1148, 0.0816, 0.3608], ["O", 0.4625, 0.8278, 0.8194], ["Lu", 0.9364, 0.5001, 0.7905], ["Pr", 0.1351, 0.2245, 0.445], ["O", 0.0351, 0.2211, 0.7039], ["Lu", 0.7922, 0.2394, 0.4849], ["O", 0.78, 0.9555, 0.8278], ["Lu", 0.4872, 0.847, 0.5201], ["O", 0.6809, 0.0063, 0.4749], ["O", 0.4164, 0.1865, 0.2634], ["O", 0.4662, 0.2873, 0.5804], ["Lu", 0.9921, 0.0064, 0.6874], ["O", 0.2909, 0.6665, 0.3701], ["Pr", 0.7063, 0.3775, 0.6077], ["O", 0.6256, 0.6222, 0.8176], ["O", 0.7123, 0.4404, 0.7736], ["O", 0.6283, 0.184, 0.4107], ["O", 0.3406, 0.0113, 0.3551], ["O", 0.7899, 0.1451, 0.2925], ["O", 0.2279, 0.4518, 0.6469], ["O", 0.9023, 0.4384, 0.43], ["O", 0.8804, 0.5902, 0.8654], ["Pr", 0.6181, 0.4302, 0.8654], ["O", 0.0029, 0.9889, 0.4824], ["Lu", 0.8227, 0.5604, 0.4692], ["O", 0.4697, 0.9863, 0.5834], ["Lu", 0.9887, 0.1444, 0.3099], ["Pr", 0.1491, 0.5516, 0.4591], ["O", 0.3526, 0.2007, 0.4458], ["Pr", 0.4772, 0.4839, 0.5159], ["Lu", 0.9255, 0.1574, 0.7829], ["O", 0.0458, 0.7047, 0.4779], ["O", 0.3043, 0.4581, 0.4486], ["Pr", 0.6119, 0.1911, 0.7613], ["Lu", 0.6656, 0.0397, 0.6361], ["O", 0.1292, 0.8785, 0.8601], ["Pr", 0.3778, 0.5838, 0.8327], ["O", 0.752, 0.568, 0.6644], ["O", 0.6573, 0.8506, 0.3641], ["O", 0.4937, 0.5495, 0.6042], ["Lu", 0.0846, 0.0338, 0.5676], ["Pr", 0.018, 0.3094, 0.5982], ["Lu", 0.1636, 0.438, 0.7292], ["O", 0.6883, 0.4496, 0.2296], ["O", 0.9593, 0.5473, 0.5898], ["O", 0.7753, 0.2129, 0.5763], ["Pr", 0.5114, 0.9496, 0.3854], ["O", 0.9904, 0.8314, 0.6188], ["O", 0.9024, 0.9362, 0.2766], ["O", 0.1646, 0.2406, 0.2503], ["O", 0.8429, 0.2833, 0.8104], ["O", 0.3723, 0.9046, 0.461], ["O", 0.9846, 0.2507, 0.3824], ["O", 0.456, 0.2313, 0.8268], ["Lu", 0.6087, 0.8531, 0.7542], ["O", 0.0446, 0.0307, 0.775], ["Lu", 0.6871, 0.8674, 0.2792], ["O", 0.2098, 0.7826, 0.65], ["O", 0.4431, 0.6241, 0.7335], ["O", 0.6645, 0.3433, 0.3234], ["H", 0.1268, 0.2295, 0.2133], ["H", 0.2356, 0.7969, 0.2075], ["H", 0.4273, 0.8844, 0.2588], ["H", 0.7256, 0.4958, 0.1949], ["H", 0.9462, 0.6289, 0.8956], ["H", 0.3391, 0.3558, 0.9013], ["H", 0.1651, 0.9308, 0.8938], ["H", 0.719, 0.9509, 0.8572]]}, "structure_after_r2scan": {"lattice_angstrom": [[10.97, 0.0, 0.0], [-5.485, 9.5, 0.0], [0.0, 0.0, 24.194]], "sites_fractional": [["W", 0.1224, 0.7266, 0.0551], ["S", 0.7893, 0.3933, 0.9897], ["S", 0.7909, 0.3914, 0.1189], ["W", 0.2895, 0.0603, 0.0552], ["S", 0.9558, 0.7275, 0.9907], ["S", 0.956, 0.7258, 0.1208], ["W", 0.1213, 0.2255, 0.0571], ["S", 0.7902, 0.8937, 0.9903], ["S", 0.7878, 0.8929, 0.1205], ["W", 0.2888, 0.5596, 0.0557], ["S", 0.9573, 0.2255, 0.9903], ["S", 0.9541, 0.2264, 0.1208], ["W", 0.4554, 0.8929, 0.0547], ["S", 0.1234, 0.5603, 0.9899], ["S", 0.1218, 0.5595, 0.1201], ["W", 0.4551, 0.3929, 0.0553], ["S", 0.1215, 0.0599, 0.9912], ["S", 0.1229, 0.0579, 0.1212], ["W", 0.6223, 0.7277, 0.0547], ["S", 0.2858, 0.3906, 0.9922], ["S", 0.2898, 0.3939, 0.1215], ["W", 0.7895, 0.06, 0.0551], ["S", 0.4546, 0.7255, 0.9898], ["S", 0.4561, 0.7273, 0.12], ["W", 0.6221, 0.2264, 0.0544], ["S", 0.2889, 0.8935, 0.99], ["S", 0.2899, 0.8938, 0.1196], ["W", 0.7898, 0.5601, 0.0553], ["S", 0.4553, 0.2274, 0.9897], ["S", 0.4566, 0.2268, 0.1197], ["W", 0.9552, 0.8924, 0.0561], ["S", 0.6227, 0.5597, 0.9906], ["S", 0.622, 0.5621, 0.1192], ["W", 0.9569, 0.3926, 0.0545], ["S", 0.6228, 0.0595, 0.9898], ["S", 0.6219, 0.0597, 0.1196], ["Pr", 0.3922, 0.6764, 0.6409], ["O", 0.7441, 0.6482, 0.5185], ["Lu", 0.6236, 0.5323, 0.7299], ["Lu", 0.1408, 0.7368, 0.566], ["Lu", 0.8311, 0.2986, 0.357], ["O", 0.4289, 0.4292, 0.8983], ["O", 0.2173, 0.0821, 0.6557], ["O", 0.2867, 0.66, 0.5462], ["Pr", 0.758, 0.7323, 0.6088], ["Lu", 0.4711, 0.2212, 0.3767], ["O", 0.365, 0.0266, 0.7452], ["Lu", 0.137, 0.6467, 0.3186], ["O", 0.4975, 0.8819, 0.6963], ["O", 0.4401, 0.3335, 0.7152], ["O", 0.9872, 0.4451, 0.7104], ["O", 0.7555, 0.055, 0.7311], ["O", 0.9089, 0.017, 0.6149], ["O", 0.7037, 0.3509, 0.5059], ["O", 0.1995, 0.2408, 0.5595], ["Pr", 0.4246, 0.3729, 0.2524], ["O", 0.403, 0.3582, 0.3418], ["Lu", 0.348, 0.3139, 0.6343], ["O", 0.6062, 0.1707, 0.6678], ["Pr", 0.2705, 0.8118, 0.7888], ["O", 0.0464, 0.7595, 0.3471], ["O", 0.5363, 0.6917, 0.4693], ["Pr", 0.6236, 0.1821, 0.2474], ["Pr", 0.7745, 0.8374, 0.4501], ["O", 0.5852, 0.619, 0.2794], ["O", 0.7898, 0.7937, 0.7204], ["Pr", 0.4747, 0.1188, 0.5149], ["O", 0.0217, 0.7028, 0.759], ["Lu", 0.2985, 0.1807, 0.7728], ["O", 0.2348, 0.9559, 0.5388], ["O", 0.6103, 0.8244, 0.5951], ["O", 0.9439, 0.477, 0.3014], ["O", 0.5237, 0.92, 0.2656], ["O", 0.2175, 0.7871, 0.2494], ["Pr", 0.4685, 0.581, 0.3794], ["O", 0.1795, 0.5638, 0.7989], ["O", 0.029, 0.3217, 0.5018], ["O", 0.7218, 0.5931, 0.4011], ["Lu", 0.9926, 0.6313, 0.6741], ["Pr", 0.9062, 0.7905, 0.811], ["O", 0.2251, 0.3276, 0.7991], ["Pr", 0.7958, 0.5864, 0.3133], ["Pr", 0.1755, 0.979, 0.2916], ["Lu", 0.3724, 0.9956, 0.6575], ["Pr", 0.1737, 0.9121, 0.4365], ["O", 0.107, 0.0589, 0.3681], ["O", 0.4743, 0.8104, 0.8211], ["Lu", 0.9478, 0.4829, 0.7943], ["Pr", 0.1368, 0.2091, 0.4509], ["O", 0.0382, 0.201, 0.7068], ["Lu", 0.8109, 0.2241, 0.4817], ["O", 0.7919, 0.9361, 0.8315], ["Lu", 0.4991, 0.8313, 0.5215], ["O", 0.6852, 0.9893, 0.4737], ["O", 0.4004, 0.1524, 0.253], ["O", 0.4809, 0.2785, 0.5791], ["Lu", 0.0041, 0.9919, 0.69], ["O", 0.293, 0.6492, 0.3714], ["Pr", 0.7208, 0.361, 0.6061], ["O", 0.6395, 0.6115, 0.8173], ["O", 0.7239, 0.4272, 0.7758], ["O", 0.6343, 0.1754, 0.4121], ["O", 0.3484, 0.0045, 0.3567], ["O", 0.7864, 0.1292, 0.2929], ["O", 0.2374, 0.4351, 0.6491], ["O", 0.9224, 0.4343, 0.4254], ["O", 0.8933, 0.5825, 0.8694], ["Pr", 0.6336, 0.4262, 0.8641], ["O", 0.0086, 0.9701, 0.4854], ["Lu", 0.8348, 0.548, 0.4671], ["O", 0.4827, 0.9718, 0.5846], ["Lu", 0.9696, 0.1067, 0.3198], ["Pr", 0.1682, 0.5474, 0.4621], ["O", 0.3555, 0.1852, 0.452], ["Pr", 0.4911, 0.468, 0.5158], ["Lu", 0.929, 0.1375, 0.7867], ["O", 0.0557, 0.6909, 0.4816], ["O", 0.3132, 0.4416, 0.4495], ["Pr", 0.6234, 0.1784, 0.7614], ["Lu", 0.6829, 0.0258, 0.6366], ["O", 0.1381, 0.8475, 0.8622], ["Pr", 0.3907, 0.5648, 0.8283], ["O", 0.7634, 0.5516, 0.6633], ["O", 0.6571, 0.8318, 0.3632], ["O", 0.5048, 0.5359, 0.605], ["Lu", 0.0935, 0.0156, 0.5696], ["Pr", 0.03, 0.299, 0.5981], ["Lu", 0.1648, 0.4148, 0.7297], ["O", 0.6648, 0.4259, 0.2237], ["O", 0.9762, 0.5231, 0.5934], ["O", 0.7863, 0.1944, 0.5742], ["Pr", 0.5202, 0.938, 0.3879], ["O", 0.0033, 0.8115, 0.6181], ["O", 0.8934, 0.9059, 0.2789], ["O", 0.151, 0.2095, 0.2585], ["O", 0.8528, 0.2669, 0.8169], ["O", 0.3798, 0.8876, 0.4623], ["O", 0.9402, 0.1931, 0.3945], ["O", 0.4653, 0.2211, 0.8297], ["Lu", 0.6193, 0.8372, 0.755], ["O", 0.0587, 0.0175, 0.7783], ["Lu", 0.6774, 0.8408, 0.2787], ["O", 0.2215, 0.7644, 0.6544], ["O", 0.4601, 0.6113, 0.733], ["O", 0.6571, 0.3251, 0.3213], ["H", 0.1061, 0.1906, 0.2227], ["H", 0.2169, 0.7714, 0.2104], ["H", 0.4231, 0.8668, 0.2581], ["H", 0.7041, 0.4877, 0.1926], ["H", 0.9801, 0.6488, 0.8876], ["H", 0.3498, 0.3383, 0.8886], ["H", 0.1912, 0.9358, 0.8813], ["H", 0.7177, 0.922, 0.8567]]}, "definitions": "The barrier for holes is the channel's valence edge less the insulator's, and that for electrons is the insulator's conduction edge less the channel's. By our own rule, the glass's valence edge passes over one filled level for every 20 anions, which in oxides usually puts it 0.2 to 0.7 eV under the highest, and with nitrogen can put it further. Its conduction edge passes over up to as many empty levels that are spread over fewer than ten atoms.", "run_times": ["r²SCAN and HSE06 on the channel in our DFT code, 2 runs (3 to 12 atoms): 22 to 28 s each on 16 vCPUs (AMD EPYC, Intel Xeon).", "melt, quench and vibrations of the glass with PET-MAD, 6 runs (95 atoms): 1,451 to 1,990 s each on 4 vCPUs (AMD EPYC).", "r²SCAN relaxation of the glass in our DFT code, 6 runs (95 atoms): 149 to 1,392 s each on 16 vCPUs (AMD EPYC, Intel Xeon).", "levels of the glass in our DFT code, once with HSE06 and twice with dielectric-dependent PBE0, 6 runs (95 atoms): 384 to 648 s each on 16 vCPUs (AMD EPYC).", "melt and quench of the film with PET-MAD, 16 runs (117 atoms): 1,520 to 2,003 s each on 4 vCPUs (AMD EPYC).", "relaxation of the sheet on the film with PET-MAD and D3, 16 runs (153 atoms): 268 to 1,030 s each on 4 vCPUs (AMD EPYC, Intel Xeon).", "r²SCAN+rVV10 relaxation of the stack in our DFT code, 15 runs (153 atoms): 112 to 202 s each on 16 vCPUs (AMD EPYC).", "r²SCAN+rVV10 relaxation of the stack in our DFT code, with no result as it stopped with an error, 2 runs: 18 s each on 16 vCPUs (AMD EPYC)."]}